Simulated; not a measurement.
{"formula": "Rb10Te4S", "space_group": "I4/m", "property": "electric field gradients and quadrupole couplings", "method": {"name": "r²SCAN+rVV10", "program": "dft", "known_error": "In our tests on 74 crystals, 83 quadrupole couplings of various elements lay typically 10% from the measured ones, and within 25% four times in five, though small ones can be far off."}, "notes": ["The gradients are for atoms at rest. Vzz is the tensor's principal value of largest size. A coupling is the size of eQVzz/h, for the isotope's tabulated quadrupole moment Q (Stone, IAEA, INDC(NDS)-0833, 2021). A site's number counts its element's sites in the structure's order.", "Spin–orbit coupling is left out, which can move the gradients at and beside Te. In our tests it moved some heavy elements' by next to nothing, and Bi's in Bi₂Se₃ by over half.", "The remaining notes are on the crystal's structure and ground state.", "The gap in r²SCAN+rVV10 is typically 20 to 30% too narrow, by our tests.", "With spin–orbit coupling a gap in r²SCAN+rVV10 is usually too narrow, so it needn't be nearer the real one than the gap without."], "caution": "Some of these results are doubtful; see the notes after them.", "values": {"sites": {"Rb1": {"Vzz_1e21_V_per_m2": 0.43, "asymmetry": 0.0, "Vzz_axis": "along c", "isotope": "87Rb", "quadrupole_coupling_size_MHz": 1.39, "highest_NQR_line_MHz": 0.693}, "Rb2": {"Vzz_1e21_V_per_m2": -1.39, "asymmetry": 0.19, "Vzz_axis": "towards a neighbouring S", "isotope": "87Rb", "quadrupole_coupling_size_MHz": 4.48, "highest_NQR_line_MHz": 2.26}, "Te": {"Vzz_1e21_V_per_m2": -1.04, "asymmetry": 1.0}, "S": {"Vzz_1e21_V_per_m2": 0.015, "asymmetry": 0.0, "isotope": "33S", "quadrupole_coupling_size_MHz": 0.026, "highest_NQR_line_MHz": 0.013}}}, "structure": {"cell": {"a": 13.142, "c": 8.329}, "sites": [["Rb", "4d", 0, 0.5, 0.25], ["Rb", "16i", 0.0954, 0.1907, 0.2369], ["Te", "8h", 0.2034, 0.3989, 0], ["S", "2a", 0, 0, 0]], "relaxed_in": "r²SCAN+rVV10", "starting_structure": "a calculated one from the Alexandria database"}, "ground_state": {"method": "r²SCAN+rVV10", "program": "dft", "energy_above_hull_meV_per_atom": 15, "magnetic_order": "none"}, "notes_on_the_results": {"notes": ["Where the asymmetry is near 1, Vzz's sign and axis say little."]}, "run_times": {"this_property": ["r²SCAN+rVV10 single point with electric field gradients (15 atoms, 48 k-points): 74 s on 4 vCPUs (Intel Xeon)."]}}